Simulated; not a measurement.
{"formula": "MgMoF6", "space_group": "R-3", "property": "band gap and magnetic moments under pressure", "method": {"name": "r²SCAN+U (U = 2.7 eV on Mo), from cells of slightly less and more volume with the shape and atoms relaxed, at 0 K", "program": "dft", "known_error": "In our tests of r²SCAN on nine mostly stiff crystals without moments, the gap's dE/d ln V was on average 1.0 eV from the measured one and its dE/dP 7 meV per GPa, though a soft crystal's error per GPa can be many times that, and those tests say nothing of a magnet's slopes."}, "notes": ["The remaining notes are on the crystal's structure and ground state.", "The gap in r²SCAN+U may be too narrow, but a U on Mo or W can also open a gap in a crystal that is really a metal.", "r²SCAN+U can choose the wrong magnetic order, or give one to a crystal that really has none."], "caution": "Some of these results are doubtful; see the notes after them.", "structure": {"cell": {"a": 5.136, "c": 13.934}, "sites": [["Mg", "3a", 0, 0, 0], ["Mo", "3b", 0, 0, 0.5], ["F", "18f", 0.0039, 0.3882, 0.2507]], "relaxed_in": "r²SCAN+U (U = 2.7 eV on Mo)", "starting_structure": "a calculated one from the Materials Project"}, "values": {"gap_slope_with_pressure_meV_per_GPa": 35.9, "gap_slope_with_log_volume_eV": -0.62, "least_direct_gap_slope_with_log_volume_eV": null, "log_moment_slope_with_log_volume": 0.0, "hydrostatic_bulk_modulus_GPa": 17.2}, "ground_state": {"method": "r²SCAN+U", "program": "dft", "energy_above_hull_meV_per_atom": 0, "band_gap_eV": 1.95, "magnetic_order": "ferromagnetic", "kind_of_order_is_decided_in_this_method": false}, "notes_on_the_results": {"notes": ["With 2% less and more volume (steps of 0.02 in ln V), and the shape and atoms relaxed, in the same magnetic order, the pressure changes by +0.37 and −0.32 GPa, which is a bulk modulus of 17.2 GPa. Each 1% of volume changes a by 0.54% and c by −0.07%.", "The r²SCAN+U gap changes by +12 meV when squeezed and by −13 meV when stretched, so dE/d ln V is −0.62 eV and dE/dP is 35.9 meV per GPa.", "The least direct gap changes by −1 meV when squeezed and by −8 meV when stretched. Those make no single slope. The squeezed side alone gives a dE/d ln V of 0.04 eV and the stretched side −0.41, and neither counts as a result.", "The integral of the spin density's size, which is 0.26 μB per atom, changes by +0.01% when squeezed and by −0.01% when stretched, so d ln m/d ln V is 0.00. The net moment doesn't change.", "A slope of under 1 eV in the volume is within the method's error, so even its sign is unsure.", "The remaining notes are on the crystal's structure and ground state.", "The magnetic order is undecided, since the lowest states are too close to rank with confidence."]}, "run_times": {"this_property": ["r²SCAN+U relaxation in a fixed cell, 5 runs (8 atoms, 432 k-points, spin-polarised): from 8 s (1 step) to 16 s (4 steps) on 16 vCPUs, summing to 58 s.", "r²SCAN+U single point with band energies, 3 runs (8 atoms, 432 k-points, spin-polarised): from 8 s to 9 s (both of those: bands at 43 k-points) on 16 vCPUs (AMD EPYC), summing to 25 s.", "Together these used 22 vCPU-minutes."]}}